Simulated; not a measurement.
{"formula": "Li2BaMg(PO4)2", "space_group": "P-3", "property": "Seebeck coefficient against doping and temperature", "of": {"carriers": "electrons"}, "method": {"name": "Boltzmann equation at a constant relaxation time, on HSE06's bands with spin–orbit coupling, as our own script fitted them to its levels and r²SCAN's", "program": "The DFT code and BoltzTraP2 26.3.1", "known_error": "In our only tests with gaps over 1 eV in r²SCAN, on three oxides and TiCoSb, whose gaps reach 2.2 eV, it fell short of all 14 measured coefficients, typically by a third."}, "notes": ["BoltzTraP2 interpolated the bands from 150 k-points that symmetry leaves distinct, and misses further points near the edges by about 1 meV.", "Each mass is that of one parabolic band with as many electrons and the same conductivity or Seebeck coefficient.", "The values without an axis are for grains of all orientations side by side.", "While one sign of carrier conducts, the coefficient depends on how the relaxation time changes with energy, and not on its length. The second set of values has scattering in proportion to the density of states, which in doped crystals missed measurements by more, nearly always falling short, and sometimes had the wrong sign.", "Doping only moves the Fermi level in the static crystal's bands, which is crude at 10²¹ per cm³. Phonon drag and polarons are left out, and whether the crystal can be so doped or so heated isn't calculated.", "The remaining notes are on the crystal's structure and ground state.", "The gap in r²SCAN is typically 20 to 30% too narrow, by our tests."], "caution": "Some of these results are doubtful; see the notes after them.", "values": {"net_doping_per_cm3": [1e+18, 1e+19, 1e+20, 1e+21], "seebeck_coefficient_microvolt_per_K": {"300 K": [-400, -210, -76, -60], "600 K": [-521, -328, -177, -106], "900 K": [-631, -436, -262, -140]}, "seebeck_coefficient_with_scattering_by_density_of_states_microvolt_per_K": {"300 K": [-349, -166, -26, -3], "600 K": [-438, -244, -68, 20], "900 K": [-506, -309, -123, 2]}, "seebeck_coefficient_by_axis_microvolt_per_K": {"a": {"300 K": [-400, -210, -77, -66], "600 K": [-525, -332, -183, -114], "900 K": [-640, -445, -271, -148]}, "c": {"300 K": [-400, -210, -75, -47], "600 K": [-513, -320, -163, -85], "900 K": [-611, -415, -239, -117]}}, "conductivity_over_relaxation_time_1e18_per_ohm_m_s": {"300 K": [0.058, 0.57, 5.4, 33], "600 K": [0.052, 0.52, 4.6, 30], "900 K": [0.041, 0.41, 3.8, 27]}, "conductivity_over_relaxation_time_by_axis_1e18_per_ohm_m_s": {"a": {"300 K": [0.058, 0.57, 5.4, 36], "600 K": [0.053, 0.52, 4.8, 34], "900 K": [0.043, 0.42, 4.0, 30]}, "c": {"300 K": [0.058, 0.57, 5.4, 27], "600 K": [0.051, 0.51, 4.4, 24], "900 K": [0.038, 0.37, 3.4, 21]}}, "fermi_level_above_the_conduction_band_bottom_eV": {"300 K": [-0.05, 0.02, 0.15, 0.34], "600 K": [-0.17, -0.05, 0.11, 0.31], "900 K": [-0.33, -0.15, 0.04, 0.28]}, "conductivity_mass_in_electron_masses": {"300 K": [0.49, 0.49, 0.52, 0.85], "600 K": [0.54, 0.55, 0.61, 0.93], "900 K": [0.69, 0.69, 0.75, 1.0]}, "seebeck_mass_in_electron_masses": {"300 K": [0.48, 0.49, 0.57, 2.1], "600 K": [0.62, 0.64, 0.84, 1.9], "900 K": [0.97, 0.99, 1.2, 1.8]}, "highest_power_factor_over_relaxation_time_1e10_W_per_m_K2_s": {"300 K": 12, "600 K": 34, "900 K": 53}, "doping_at_that_power_factor_per_cm3": {"300 K": 9e+20, "600 K": 1e+21, "900 K": 1e+21}, "seebeck_coefficient_at_that_power_factor_microvolt_per_K": {"300 K": -62, "600 K": -106, "900 K": -140}, "with_a_coefficient_of_at_least_100_microvolt_per_K": {"highest_power_factor_over_relaxation_time_1e10_W_per_m_K2_s": {"300 K": 3.0}, "doping_at_that_power_factor_per_cm3": {"300 K": 4e+19}, "seebeck_coefficient_at_that_power_factor_microvolt_per_K": {"300 K": -119}}, "gap_of_these_bands_eV": 7.86}, "structure": {"cell": {"a": 5.04, "c": 7.069}, "sites": [["Li", "2d", "1/3", "2/3", 0.2608], ["Ba", "1a", 0, 0, 0], ["Mg", "1b", 0, 0, 0.5], ["P", "2d", "1/3", "2/3", 0.7495], ["O", "2d", "1/3", "2/3", 0.9671], ["O", "6g", 0.0615, 0.3599, 0.6795]], "relaxed_in": "r²SCAN", "starting_structure": "a calculated one from the Materials Project"}, "ground_state": {"method": "r²SCAN", "program": "dft", "energy_above_hull_meV_per_atom": 0, "magnetic_order": "none"}, "notes_on_the_results": {"notes": ["The bands are r²SCAN's, corrected by a fit to HSE06's own levels at 56 k-points. Near the edges the fit misses a point that is left out of it by about 1 meV, on average.", "The bands have a gap of 7.86 eV, against a gap of 6.79 eV in r²SCAN with spin–orbit coupling.", "Within 0.3 eV of their bottom, the conduction bands have minima at Γ (one valley) and at M (3 valleys, 0.23 eV higher). Valleys with a barrier of under 15 meV between them count as one.", "The highest power factor is sought among the dopings of 10¹⁷ to 10²¹ per cm³ that give the coefficient the carriers' own sign, and leave the Fermi level within 0.5 eV of the gap. At 600 and 900 K it is still rising at one of those limits. At 300 K its coefficient is under 100 μV/K in size, so the carriers' own conduction of heat would leave a poor thermoelectric."]}, "run_times": {"this_property": ["r²SCAN+SOC single point with band energies, 5 runs (14 atoms, 72 k-points): from 7 s (bands at 4 k-points) to 24 s (bands at 107 k-points) on 16 vCPUs (AMD EPYC), summing to 69 s.", "Gaussian-process model of a hybrid's correction to the bands, 3 runs: 1 to 2 s each on 4 vCPUs (AMD EPYC), summing to 4 s.", "HSE06+SOC single point with band energies, 2 runs (14 atoms, 24 k-points, light settings): 80 s (bands at 20 k-points) and 1.9 min (bands at 28 k-points) on 16 vCPUs (AMD EPYC).", "BoltzTraP2, band interpolation and Boltzmann transport (14 atoms, 8 bands, 150 irreducible k-points): 5 s on 4 vCPUs (Intel Xeon).", "BoltzTraP2, band interpolation and search for valleys (14 atoms, 8 bands, 150 irreducible k-points): 2 s on 4 vCPUs (Intel Xeon).", "Together these used 71 vCPU-minutes."]}}